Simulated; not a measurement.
{"formula": "Ti5TaSn2", "space_group": "I4/mmm", "property": "plasma frequency and Fermi velocity", "method": {"name": "r²SCAN", "program": "The DFT code and BoltzTraP2 26.3.1", "known_error": "In our tests on 28 metals, its plasma frequencies missed the measured ones by 13% in the median and were mostly too high, most of all in the magnets Fe and FeSn, at 1.7 and 2.6 times the measured."}, "notes": ["BoltzTraP2 interpolated the bands from 851 irreducible k-points. The sums over the Fermi surface are at 300 K, without spin–orbit coupling. The plasma frequency is Drude's, unscreened. All electrons are taken to have one mean free path λ, which isn't calculated. Correlations that make electrons heavier are left out.", "These are the figures of the magnetic order that is given, and can change much with that order.", "The remaining notes are on the crystal's structure and ground state.", "r²SCAN can give a metal moments that are too large, or that the real one lacks, and can choose the wrong order."], "caution": "The crystal's structure or ground state is in some doubt; see the notes after the results.", "structure": {"cell": {"a": 4.857, "c": 12.275}, "sites": [["Ti", "2a", 0, 0, 0], ["Ti", "8g", 0, 0.5, 0.1194], ["Ta", "2b", 0, 0, 0.5], ["Sn", "4e", 0, 0, 0.2496]], "relaxed_in": "r²SCAN", "starting_structure": "a calculated one from the Alexandria database"}, "values": {"plasma_frequency_eV": 2.89, "rms_fermi_velocity_1e5_m_per_s": 2.91, "resistivity_times_mean_free_path_1e-16_ohm_m2": 18.9, "lowest_plasma_frequency_eV": 2.88, "highest_plasma_frequency_eV": 2.91, "resistivity_times_mean_free_path_along_best_axis_1e-16_ohm_m2": 16.6, "resistivity_times_mean_free_path_along_worst_axis_1e-16_ohm_m2": 20.4, "spin_polarisation_of_current_percent": 44}, "ground_state": {"method": "r²SCAN", "program": "dft", "energy_above_hull_meV_per_atom": 69, "magnetic_order": "ferromagnetic", "kind_of_order_is_decided_in_this_method": false}, "notes_on_the_results": {"notes": ["The plasma frequency is 2.88 eV in the ab plane and 2.91 along c, with a root mean square of 2.89.", "The resistivity times λ is 20.4 × 10⁻¹⁶ Ω m² in the ab plane and 16.6 along c, with a harmonic mean of 18.9.", "The mean plasma frequency is 2.45 eV for the majority spin and 1.53 eV for the minority spin, which add in squares. In these sums the two spins have 0.33 and 0.35 states per eV and atom, with root-mean-square velocities of 3.55 and 2.13 × 10⁵ m/s. With one relaxation time, the current's spin polarisation is 44%, in favour of the majority spin.", "The remaining notes are on the crystal's structure and ground state.", "The magnetic order is undecided, since the lowest states are too close to rank with confidence."]}, "run_times": {"this_property": ["r²SCAN single point with band energies, 7 runs (8 atoms, 600 k-points, spin-polarised): from 7 s (bands at 60 k-points) to 35 s (bands at 851 k-points) on 16 vCPUs, summing to 1.9 min.", "BoltzTraP2, band interpolation and Boltzmann transport, 4 runs (8 atoms, 17 bands): from 6 s (60 irreducible k-points) to 10 s (851 irreducible k-points) on 4 vCPUs (Intel Xeon), summing to 30 s.", "Together these used 32 vCPU-minutes."]}}